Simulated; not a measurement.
{"material": "amorphous Zr₀.₉Ti₀.₁O₂ on Ge₇Sn", "family": "amorphous insulators on silicon, germanium and other cubic channels", "design": {"channel": "Ge7Sn", "host": "Zr", "guest": "Ti", "share": 0.1, "nitrogen": 0}, "what": "one periodic stack of amorphous Zr₀.₉Ti₀.₁O₂ and Ge₇Sn(001), with two interfaces", "formula": "Sn12Ti4Zr38Ge76O100", "method": "A stack is periodic, with two abrupt interfaces on Ge₇Sn(001), and has no native oxide, interlayer, hydrogen or fixed charge. The insulator has just enough extra anions to take the electrons of the faces' cut bonds. The channel is an unstrained, ordered cell of eight atoms, and not a random alloy. The insulator was melted and quenched between the faces by the learned potential PET-MAD, with every mass set to 25 u, under restraints that keep the channel whole, its back bonds free of anions, the anions apart and the film unpolarised. Then r²SCAN relaxed it for up to about eight steps at one k-point, with the channel's inner planes held, and lined up the two sides by the potentials at their atoms. The insulator's edges are medians over 6 cells of the glass alone, which PET-MAD quenched and r²SCAN relaxed. They are from PBE0 with 1/ε∞ of exact exchange, in one snapshot of PET-MAD's zero-point and 300 K vibrations. The channel's edges are HSE06's at r²SCAN's lattice, with the valence edge raised as spin–orbit coupling raises r²SCAN's. The code is our DFT code, but for the channel's lattice and spin–orbit shift and the glass's ε∞, which are VASP's.", "check_against_measurements": {"summary": "This method failed its check, against internal photoemission from one group on 12 channels and photoemission from seven groups on silicon. Between channels, a change in the insulator's conduction edge over the channel's valence edge was 0.68 eV off (root mean square), where 0.5 was allowed and predicting no change gives 0.70. A change of insulator was 0.69 eV off for electrons, against 0.64, and 0.87 for holes, against 0.92. Without silica, both were about twice as far off as predicting no change. Against internal photoemission, the conduction edges of insulators other than silica lay 0.5 eV too low on silicon, on average, and 0.5 eV too high on germanium. Barriers for holes were 0.7 eV too high on average, and Al₂O₃'s and HfO₂'s on silicon 0.9 to 2.3 eV too high. Nine of the alloy channels weren't compared, SiGe among them. The channel's gap, which the barrier for electrons subtracts, is unchecked, as are the density, the permittivity and the bonds.", "properties": {}}, "caveats": ["The potential feels no long-range field, and it sets where the ions near the interface end up, and so the interface's dipole. Melting eight pairs again in r²SCAN moved their mean barriers by up to 0.7 eV, and the standard errors leave that out.", "A stack has a gap if r²SCAN gives it over 0.3 eV at its one k-point. The others are averaged in, and the mean is unsound if they are the majority.", "By our own rule, a cell is partly crystallised if its cations' strongest Bragg peak is over half a perfect crystal's. Glassy ones have 0.15 to 0.4 of it, and some lie between.", "The hybrid's gaps of these glasses can miss those of real films by about 2 eV either way. Silica's is 9.9 eV against a measured 8.9 (Afanas'ev and Stesmans, 2000)."], "caution": "Some of these results are doubtful; see the notes after them.", "this_stack": {"electron_barrier_ev": 2.611, "hole_barrier_ev": 2.897, "r2scan_gap_at_one_k_point_ev": 0.484}, "mean_of_all_stacks": {"electron_barrier_ev": 2.5, "hole_barrier_ev": 3.007, "percent_with_a_gap": 90.0}, "partly_crystallised": false, "strongest_bragg_peak_of_the_cations": 0.285, "mean_atom_of_the_channel_faces": {"bonds_to_insulator_anions": 2.062, "bonds_to_insulator_cations": 0.0, "bonds_along_the_face": 0.0, "share_with_under_four_bonds": 0.062}, "largest_force_left_ev_angstrom": 0.107, "quench_ps": 13.8, "structure_from_learned_potential": {"lattice_angstrom": [[11.592, 0.0, 0.0], [0.0, 11.592, 0.0], [0.0, 0.0, 31.822]], "sites_fractional": [["Ge", 0.0647, 0.0513, 0.4593], ["Ge", 0.247, 0.2657, 0.4452], ["Ge", 0.973, 0.4731, 0.4585], ["Ge", 0.2679, 0.7864, 0.4625], ["Ge", 0.4801, 0.988, 0.461], ["Ge", 0.7651, 0.266, 0.4599], ["Ge", 0.4505, 0.4571, 0.4651], ["Ge", 0.7542, 0.8048, 0.4607], ["Ge", 0.113, 0.3843, 0.4069], ["Sn", 0.3829, 0.1273, 0.4074], ["Ge", 0.1352, 0.8886, 0.4133], ["Sn", 0.3689, 0.6238, 0.417], ["Ge", 0.6164, 0.378, 0.418], ["Sn", 0.8836, 0.1215, 0.4125], ["Ge", 0.6142, 0.8835, 0.4114], ["Sn", 0.8711, 0.6428, 0.418], ["Ge", 0.0011, 0.2537, 0.3627], ["Ge", 0.25, 0.9982, 0.3629], ["Ge", 0.0074, 0.7593, 0.3678], ["Ge", 0.2453, 0.5021, 0.3648], ["Ge", 0.5134, 0.26, 0.3644], ["Ge", 0.7453, 0.9969, 0.3655], ["Ge", 0.5001, 0.7501, 0.3667], ["Ge", 0.7449, 0.5029, 0.3694], ["Ge", 0.125, 0.125, 0.3203], ["Ge", 0.375, 0.375, 0.3203], ["Ge", 0.125, 0.625, 0.3203], ["Ge", 0.375, 0.875, 0.3203], ["Ge", 0.625, 0.125, 0.3203], ["Ge", 0.875, 0.375, 0.3203], ["Ge", 0.625, 0.625, 0.3203], ["Ge", 0.875, 0.875, 0.3203], ["Ge", 0.0041, 0.9959, 0.2762], ["Ge", 0.2459, 0.2541, 0.2762], ["Ge", 0.0041, 0.4959, 0.2762], ["Ge", 0.2459, 0.7541, 0.2762], ["Ge", 0.5041, 0.9959, 0.2762], ["Ge", 0.7459, 0.2541, 0.2762], ["Ge", 0.5041, 0.4959, 0.2762], ["Ge", 0.7459, 0.7541, 0.2762], ["Ge", 0.125, 0.375, 0.2292], ["Sn", 0.375, 0.125, 0.2292], ["Ge", 0.125, 0.875, 0.2292], ["Sn", 0.375, 0.625, 0.2292], ["Ge", 0.625, 0.375, 0.2292], ["Sn", 0.875, 0.125, 0.2292], ["Ge", 0.625, 0.875, 0.2292], ["Sn", 0.875, 0.625, 0.2292], ["Ge", 0.0041, 0.2541, 0.1821], ["Ge", 0.2459, 0.9959, 0.1821], ["Ge", 0.0041, 0.7541, 0.1821], ["Ge", 0.2459, 0.4959, 0.1821], ["Ge", 0.5041, 0.2541, 0.1821], ["Ge", 0.7459, 0.9959, 0.1821], ["Ge", 0.5041, 0.7541, 0.1821], ["Ge", 0.7459, 0.4959, 0.1821], ["Ge", 0.125, 0.125, 0.1381], ["Ge", 0.375, 0.375, 0.1381], ["Ge", 0.125, 0.625, 0.1381], ["Ge", 0.375, 0.875, 0.1381], ["Ge", 0.625, 0.125, 0.1381], ["Ge", 0.875, 0.375, 0.1381], ["Ge", 0.625, 0.625, 0.1381], ["Ge", 0.875, 0.875, 0.1381], ["Ge", 0.9982, 0.0026, 0.0943], ["Ge", 0.2495, 0.249, 0.0921], ["Ge", 0.0075, 0.4979, 0.0926], ["Ge", 0.2493, 0.7526, 0.0913], ["Ge", 0.5087, 0.992, 0.0922], ["Ge", 0.7485, 0.2506, 0.0939], ["Ge", 0.5075, 0.4998, 0.0934], ["Ge", 0.7431, 0.7543, 0.0922], ["Ge", 0.1339, 0.3797, 0.0461], ["Sn", 0.3817, 0.1203, 0.0437], ["Ge", 0.1151, 0.8757, 0.05], ["Sn", 0.3946, 0.6357, 0.0415], ["Ge", 0.6335, 0.3776, 0.0495], ["Sn", 0.8784, 0.1334, 0.0426], ["Ge", 0.6117, 0.8593, 0.0417], ["Sn", 0.8769, 0.6266, 0.0452], ["Ge", 0.9979, 0.2832, 0.9958], ["Ge", 0.2103, 0.0165, 0.0046], ["Ge", 0.9879, 0.7769, 0.9982], ["Ge", 0.2846, 0.4724, 0.9995], ["Ge", 0.4976, 0.2786, 0.0028], ["Ge", 0.7671, 0.9697, 0.0016], ["Ge", 0.475, 0.7534, 0.9685], ["Ge", 0.7668, 0.4761, 0.9993], ["O", 0.451, 0.6502, 0.8656], ["O", 0.4453, 0.0739, 0.724], ["O", 0.4625, 0.2818, 0.7599], ["O", 0.9386, 0.9561, 0.6696], ["O", 0.7431, 0.7688, 0.7097], ["O", 0.346, 0.7796, 0.6066], ["Zr", 0.5635, 0.0765, 0.6774], ["Zr", 0.097, 0.609, 0.7045], ["Zr", 0.565, 0.3986, 0.7377], ["O", 0.0651, 0.4722, 0.8732], ["O", 0.3429, 0.7518, 0.9392], ["O", 0.81, 0.9346, 0.4819], ["O", 0.4552, 0.0608, 0.9063], ["Zr", 0.5187, 0.4459, 0.573], ["O", 0.872, 0.5384, 0.9093], ["O", 0.5783, 0.2304, 0.9599], ["O", 0.2913, 0.2126, 0.8183], ["Zr", 0.3381, 0.0671, 0.8581], ["O", 0.615, 0.1829, 0.8552], ["Ti", 0.292, 0.47, 0.7613], ["O", 0.3938, 0.3747, 0.9815], ["O", 0.9047, 0.8297, 0.7623], ["Zr", 0.3315, 0.1767, 0.7563], ["O", 0.0189, 0.0149, 0.5098], ["O", 0.0615, 0.7298, 0.9532], ["Zr", 0.6922, 0.0456, 0.82], ["O", 0.2822, 0.9764, 0.6485], ["O", 0.9523, 0.5627, 0.7475], ["O", 0.6402, 0.5907, 0.7555], ["O", 0.5174, 0.9886, 0.8234], ["O", 0.3422, 0.8385, 0.7379], ["O", 0.6631, 0.7112, 0.8502], ["O", 0.6295, 0.2252, 0.7039], ["O", 0.8798, 0.3876, 0.9752], ["O", 0.2127, 0.5981, 0.751], ["O", 0.9935, 0.2737, 0.7564], ["Zr", 0.5263, 0.8262, 0.8607], ["O", 0.2451, 0.6567, 0.6688], ["Zr", 0.3139, 0.5882, 0.8987], ["O", 0.6518, 0.4946, 0.8676], ["O", 0.0346, 0.2334, 0.8551], ["O", 0.0948, 0.6421, 0.5901], ["Zr", 0.7841, 0.5933, 0.723], ["O", 0.2114, 0.7626, 0.5128], ["Zr", 0.9875, 0.8507, 0.8167], ["O", 0.2479, 0.3194, 0.7335], ["Zr", 0.0034, 0.4988, 0.5686], ["O", 0.0193, 0.8436, 0.8819], ["O", 0.7451, 0.4143, 0.7205], ["O", 0.7451, 0.1871, 0.5089], ["Zr", 0.4803, 0.9182, 0.7643], ["O", 0.52, 0.0443, 0.5099], ["O", 0.9307, 0.1075, 0.5824], ["O", 0.3381, 0.3545, 0.4772], ["O", 0.7246, 0.597, 0.6616], ["O", 0.6794, 0.5479, 0.9628], ["Zr", 0.7373, 0.7269, 0.567], ["O", 0.8752, 0.4081, 0.8314], ["O", 0.3911, 0.4941, 0.6113], ["Zr", 0.8262, 0.0083, 0.624], ["Zr", 0.5845, 0.1282, 0.5579], ["O", 0.1799, 0.6817, 0.8811], ["Zr", 0.1936, 0.9249, 0.7596], ["O", 0.7847, 0.2845, 0.898], ["O", 0.1508, 0.8586, 0.701], ["O", 0.1433, 0.8088, 0.7993], ["Zr", 0.0952, 0.2861, 0.705], ["O", 0.5041, 0.8936, 0.6867], ["O", 0.4722, 0.6783, 0.6699], ["Zr", 0.9982, 0.6609, 0.8963], ["Zr", 0.8215, 0.93, 0.7242], ["O", 0.5094, 0.7738, 0.7986], ["Zr", 0.3318, 0.8249, 0.6726], ["Zr", 0.806, 0.2468, 0.7071], ["Zr", 0.2101, 0.7703, 0.5754], ["O", 0.6742, 0.9572, 0.8775], ["O", 0.0843, 0.1775, 0.6523], ["O", 0.8829, 0.8816, 0.9777], ["Ti", 0.373, 0.5598, 0.6625], ["O", 0.3229, 0.4373, 0.8724], ["O", 0.9671, 0.6883, 0.6683], ["Zr", 0.1236, 0.0041, 0.6656], ["O", 0.0276, 0.5134, 0.5079], ["Zr", 0.9575, 0.2586, 0.6159], ["Zr", 0.7098, 0.6252, 0.906], ["Zr", 0.1108, 0.1164, 0.9216], ["Zr", 0.9602, 0.1576, 0.8029], ["Zr", 0.8542, 0.0537, 0.5246], ["O", 0.8618, 0.4023, 0.5935], ["O", 0.8704, 0.369, 0.4768], ["O", 0.0767, 0.3579, 0.5868], ["O", 0.8052, 0.172, 0.6471], ["Zr", 0.5634, 0.5852, 0.8173], ["O", 0.8592, 0.9835, 0.8363], ["O", 0.1779, 0.0066, 0.8727], ["O", 0.4174, 0.5142, 0.7886], ["O", 0.9691, 0.6617, 0.8312], ["O", 0.2534, 0.2003, 0.8972], ["O", 0.4858, 0.5072, 0.5148], ["O", 0.8758, 0.6258, 0.5878], ["O", 0.3538, 0.8802, 0.8685], ["O", 0.2051, 0.9661, 0.951], ["Ti", 0.7415, 0.4923, 0.6174], ["O", 0.6594, 0.5641, 0.5744], ["O", 0.5328, 0.1022, 0.6174], ["O", 0.0939, 0.86, 0.6099], ["O", 0.2381, 0.525, 0.9516], ["O", 0.0505, 0.0135, 0.7903], ["O", 0.7042, 0.9639, 0.6688], ["O", 0.6289, 0.7971, 0.6053], ["O", 0.7249, 0.0143, 0.9501], ["O", 0.6287, 0.3955, 0.6235], ["O", 0.6172, 0.4086, 0.797], ["O", 0.3251, 0.011, 0.7899], ["O", 0.4117, 0.4689, 0.7071], ["Zr", 0.6191, 0.7747, 0.666], ["O", 0.1791, 0.0938, 0.7216], ["O", 0.1195, 0.1338, 0.9887], ["Zr", 0.9293, 0.3721, 0.9017], ["O", 0.9528, 0.0558, 0.9157], ["O", 0.1598, 0.1666, 0.4744], ["Zr", 0.2081, 0.8491, 0.9019], ["O", 0.7269, 0.0201, 0.5677], ["O", 0.7037, 0.7396, 0.5071], ["O", 0.533, 0.2872, 0.552], ["O", 0.8614, 0.8428, 0.5935], ["O", 0.9349, 0.3303, 0.6753], ["O", 0.0421, 0.2828, 0.9407], ["Zr", 0.6083, 0.1182, 0.9149], ["Ti", 0.9767, 0.7445, 0.6168], ["O", 0.8587, 0.0991, 0.7357], ["O", 0.6656, 0.9707, 0.7606], ["O", 0.1665, 0.426, 0.8003], ["Zr", 0.8452, 0.9297, 0.9045], ["O", 0.1204, 0.4546, 0.6858], ["O", 0.5782, 0.7577, 0.927], ["Zr", 0.2035, 0.3291, 0.8562], ["Zr", 0.7116, 0.334, 0.8427], ["Zr", 0.0049, 0.5028, 0.8089], ["O", 0.8365, 0.7516, 0.907], ["O", 0.3819, 0.8805, 0.4772], ["O", 0.7867, 0.1955, 0.806]]}, "structure_after_r2scan": {"lattice_angstrom": [[11.592, 0.0, 0.0], [0.0, 11.592, 0.0], [0.0, 0.0, 31.822]], "sites_fractional": [["Ge", 0.0599, 0.0491, 0.4585], ["Ge", 0.241, 0.263, 0.4453], ["Ge", 0.9687, 0.4687, 0.4585], ["Ge", 0.2639, 0.7834, 0.461], ["Ge", 0.4761, 0.9809, 0.4581], ["Ge", 0.7617, 0.2635, 0.46], ["Ge", 0.4463, 0.4521, 0.4643], ["Ge", 0.7513, 0.7968, 0.4593], ["Ge", 0.1085, 0.3819, 0.4069], ["Sn", 0.3791, 0.1276, 0.4079], ["Ge", 0.1343, 0.8892, 0.4129], ["Sn", 0.3658, 0.6202, 0.4171], ["Ge", 0.6119, 0.3732, 0.4186], ["Sn", 0.88, 0.1232, 0.4127], ["Ge", 0.6129, 0.8784, 0.4107], ["Sn", 0.8727, 0.6404, 0.4174], ["Ge", 0.9992, 0.2513, 0.3621], ["Ge", 0.2497, 0.9975, 0.3623], ["Ge", 0.0076, 0.7588, 0.3669], ["Ge", 0.2423, 0.4994, 0.3643], ["Ge", 0.5114, 0.2572, 0.3639], ["Ge", 0.7447, 0.9953, 0.3653], ["Ge", 0.498, 0.7472, 0.3658], ["Ge", 0.7429, 0.5001, 0.3694], ["Ge", 0.125, 0.125, 0.3203], ["Ge", 0.375, 0.375, 0.3203], ["Ge", 0.125, 0.625, 0.3203], ["Ge", 0.375, 0.875, 0.3203], ["Ge", 0.625, 0.125, 0.3203], ["Ge", 0.875, 0.375, 0.3203], ["Ge", 0.625, 0.625, 0.3203], ["Ge", 0.875, 0.875, 0.3203], ["Ge", 0.0041, 0.9959, 0.2762], ["Ge", 0.2459, 0.2541, 0.2762], ["Ge", 0.0041, 0.4959, 0.2762], ["Ge", 0.2459, 0.7541, 0.2762], ["Ge", 0.5041, 0.9959, 0.2762], ["Ge", 0.7459, 0.2541, 0.2762], ["Ge", 0.5041, 0.4959, 0.2762], ["Ge", 0.7459, 0.7541, 0.2762], ["Ge", 0.125, 0.375, 0.2292], ["Sn", 0.375, 0.125, 0.2292], ["Ge", 0.125, 0.875, 0.2292], ["Sn", 0.375, 0.625, 0.2292], ["Ge", 0.625, 0.375, 0.2292], ["Sn", 0.875, 0.125, 0.2292], ["Ge", 0.625, 0.875, 0.2292], ["Sn", 0.875, 0.625, 0.2292], ["Ge", 0.0041, 0.2541, 0.1821], ["Ge", 0.2459, 0.9959, 0.1821], ["Ge", 0.0041, 0.7541, 0.1821], ["Ge", 0.2459, 0.4959, 0.1821], ["Ge", 0.5041, 0.2541, 0.1821], ["Ge", 0.7459, 0.9959, 0.1821], ["Ge", 0.5041, 0.7541, 0.1821], ["Ge", 0.7459, 0.4959, 0.1821], ["Ge", 0.125, 0.125, 0.1381], ["Ge", 0.375, 0.375, 0.1381], ["Ge", 0.125, 0.625, 0.1381], ["Ge", 0.375, 0.875, 0.1381], ["Ge", 0.625, 0.125, 0.1381], ["Ge", 0.875, 0.375, 0.1381], ["Ge", 0.625, 0.625, 0.1381], ["Ge", 0.875, 0.875, 0.1381], ["Ge", 0.9983, 0.001, 0.0951], ["Ge", 0.2487, 0.2475, 0.0931], ["Ge", 0.0072, 0.4976, 0.093], ["Ge", 0.2499, 0.7515, 0.0923], ["Ge", 0.509, 0.9904, 0.0921], ["Ge", 0.7479, 0.249, 0.0948], ["Ge", 0.5075, 0.5005, 0.0936], ["Ge", 0.7424, 0.7513, 0.0912], ["Ge", 0.128, 0.3721, 0.0475], ["Sn", 0.3787, 0.1176, 0.0441], ["Ge", 0.114, 0.8718, 0.0516], ["Sn", 0.382, 0.624, 0.0415], ["Ge", 0.6292, 0.3722, 0.0508], ["Sn", 0.8749, 0.128, 0.0435], ["Ge", 0.6118, 0.86, 0.0405], ["Sn", 0.8748, 0.6201, 0.0438], ["Ge", 0.9944, 0.2736, 0.9983], ["Ge", 0.2061, 0.0134, 0.0076], ["Ge", 0.9884, 0.773, 0.9996], ["Ge", 0.2752, 0.4616, 0.0014], ["Ge", 0.4941, 0.2746, 0.0037], ["Ge", 0.7667, 0.9659, 0.003], ["Ge", 0.4725, 0.7391, 0.9735], ["Ge", 0.762, 0.4657, 0.0007], ["O", 0.4489, 0.6335, 0.8692], ["O", 0.4372, 0.048, 0.7247], ["O", 0.467, 0.2452, 0.7654], ["O", 0.9311, 0.9396, 0.6699], ["O", 0.7423, 0.7526, 0.7059], ["O", 0.3342, 0.7534, 0.6074], ["Zr", 0.5451, 0.0505, 0.6741], ["Zr", 0.0939, 0.5782, 0.7048], ["Zr", 0.555, 0.3598, 0.7365], ["O", 0.0598, 0.4545, 0.8751], ["O", 0.3382, 0.7362, 0.9452], ["O", 0.8078, 0.9255, 0.4814], ["O", 0.4573, 0.055, 0.9082], ["Zr", 0.5153, 0.4297, 0.5711], ["O", 0.8676, 0.5238, 0.911], ["O", 0.5753, 0.2255, 0.961], ["O", 0.2888, 0.1925, 0.8219], ["Zr", 0.3359, 0.0496, 0.8622], ["O", 0.6095, 0.1687, 0.8541], ["Ti", 0.2849, 0.4493, 0.7641], ["O", 0.3911, 0.3721, 0.983], ["O", 0.8928, 0.8176, 0.7634], ["Zr", 0.3282, 0.1507, 0.7599], ["O", 0.0184, 0.0053, 0.509], ["O", 0.0625, 0.7305, 0.9537], ["Zr", 0.6874, 0.0282, 0.8212], ["O", 0.2794, 0.9522, 0.6485], ["O", 0.9489, 0.541, 0.7487], ["O", 0.6635, 0.594, 0.7641], ["O", 0.5117, 0.9691, 0.8262], ["O", 0.3402, 0.8188, 0.7385], ["O", 0.6583, 0.6992, 0.8537], ["O", 0.6124, 0.2037, 0.7007], ["O", 0.8726, 0.374, 0.9767], ["O", 0.2049, 0.5762, 0.7529], ["O", 0.0096, 0.2416, 0.7646], ["Zr", 0.521, 0.809, 0.8645], ["O", 0.2432, 0.628, 0.6708], ["Zr", 0.3108, 0.5752, 0.902], ["O", 0.6504, 0.4799, 0.8667], ["O", 0.0336, 0.213, 0.8618], ["O", 0.092, 0.6251, 0.5895], ["Zr", 0.783, 0.5766, 0.7236], ["O", 0.2068, 0.7548, 0.5113], ["Zr", 0.9819, 0.8318, 0.8167], ["O", 0.2489, 0.2943, 0.7376], ["Zr", 0.0019, 0.4801, 0.5686], ["O", 0.0124, 0.8276, 0.8819], ["O", 0.733, 0.396, 0.7184], ["O", 0.7463, 0.1803, 0.5086], ["Zr", 0.4758, 0.8979, 0.7675], ["O", 0.5222, 0.0334, 0.5073], ["O", 0.9316, 0.0884, 0.5834], ["O", 0.3317, 0.3529, 0.4773], ["O", 0.7152, 0.5786, 0.6612], ["O", 0.6713, 0.5323, 0.9638], ["Zr", 0.7329, 0.7082, 0.5652], ["O", 0.8737, 0.3882, 0.8331], ["O", 0.3902, 0.4717, 0.612], ["Zr", 0.8209, 0.9913, 0.6225], ["Zr", 0.5832, 0.114, 0.5558], ["O", 0.1767, 0.6689, 0.8841], ["Zr", 0.1896, 0.9028, 0.7596], ["O", 0.774, 0.2692, 0.899], ["O", 0.1476, 0.8365, 0.7008], ["O", 0.1338, 0.7841, 0.7972], ["Zr", 0.0951, 0.2501, 0.7099], ["O", 0.4958, 0.871, 0.6824], ["O", 0.4693, 0.6536, 0.6713], ["Zr", 0.9945, 0.6467, 0.8979], ["Zr", 0.8115, 0.9141, 0.7233], ["O", 0.5008, 0.7539, 0.802], ["Zr", 0.3259, 0.7994, 0.6731], ["Zr", 0.7908, 0.2264, 0.7028], ["Zr", 0.2027, 0.7562, 0.5738], ["O", 0.672, 0.9453, 0.8794], ["O", 0.0877, 0.1528, 0.653], ["O", 0.8788, 0.8731, 0.9798], ["Ti", 0.3719, 0.5338, 0.6634], ["O", 0.3181, 0.423, 0.876], ["O", 0.965, 0.659, 0.6681], ["Zr", 0.1191, 0.9785, 0.6637], ["O", 0.028, 0.4994, 0.5085], ["Zr", 0.9621, 0.2378, 0.6179], ["Zr", 0.7053, 0.6098, 0.9075], ["Zr", 0.1047, 0.1056, 0.9237], ["Zr", 0.9601, 0.1346, 0.81], ["Zr", 0.8545, 0.0445, 0.5227], ["O", 0.8645, 0.3865, 0.5989], ["O", 0.8617, 0.3702, 0.4778], ["O", 0.075, 0.3384, 0.587], ["O", 0.7988, 0.159, 0.6435], ["Zr", 0.5612, 0.5705, 0.8177], ["O", 0.8567, 0.9693, 0.838], ["O", 0.1737, 0.9907, 0.8765], ["O", 0.413, 0.4949, 0.7896], ["O", 0.9637, 0.6431, 0.8337], ["O", 0.2514, 0.1855, 0.9008], ["O", 0.4835, 0.4994, 0.5145], ["O", 0.874, 0.6087, 0.5862], ["O", 0.3504, 0.8653, 0.8751], ["O", 0.2014, 0.9588, 0.9546], ["Ti", 0.7364, 0.4739, 0.6175], ["O", 0.6592, 0.5438, 0.5727], ["O", 0.5231, 0.084, 0.6142], ["O", 0.0862, 0.842, 0.6107], ["O", 0.2259, 0.5121, 0.9535], ["O", 0.0495, 0.9925, 0.7929], ["O", 0.6951, 0.9521, 0.6676], ["O", 0.6206, 0.7741, 0.6031], ["O", 0.7224, 0.0069, 0.9514], ["O", 0.6238, 0.3769, 0.6223], ["O", 0.6167, 0.3939, 0.7945], ["O", 0.3189, 0.9872, 0.7927], ["O", 0.4116, 0.4397, 0.7078], ["Zr", 0.6143, 0.7521, 0.6636], ["O", 0.1753, 0.0707, 0.7229], ["O", 0.1122, 0.1274, 0.9912], ["Zr", 0.9204, 0.3565, 0.9037], ["O", 0.9496, 0.0374, 0.9187], ["O", 0.1535, 0.1645, 0.4749], ["Zr", 0.1999, 0.8359, 0.9075], ["O", 0.7267, 0.0068, 0.5662], ["O", 0.7031, 0.7283, 0.5057], ["O", 0.5328, 0.2736, 0.5493], ["O", 0.8524, 0.8215, 0.5962], ["O", 0.9386, 0.2974, 0.68], ["O", 0.0352, 0.2716, 0.9431], ["Zr", 0.6109, 0.1147, 0.916], ["Ti", 0.9704, 0.7225, 0.6172], ["O", 0.8424, 0.086, 0.7333], ["O", 0.6582, 0.9488, 0.7627], ["O", 0.1642, 0.4073, 0.8036], ["Zr", 0.841, 0.9138, 0.906], ["O", 0.1201, 0.4227, 0.69], ["O", 0.5731, 0.743, 0.9312], ["Zr", 0.2023, 0.3125, 0.8597], ["Zr", 0.7068, 0.318, 0.8412], ["Zr", 0.0021, 0.4847, 0.8108], ["O", 0.8326, 0.7358, 0.9108], ["O", 0.3783, 0.8756, 0.4763], ["O", 0.7869, 0.176, 0.8082]]}, "definitions": "The barrier for holes is the channel's valence edge less the insulator's, and that for electrons is the insulator's conduction edge less the channel's. By our own rule, the glass's valence edge passes over one filled level for every 20 anions, which in oxides usually puts it 0.2 to 0.7 eV under the highest, and with nitrogen can put it further. Its conduction edge passes over up to as many empty levels that are spread over fewer than ten atoms.", "notes_on_the_results": {"caveats": ["The channel has next to no gap in this calculation, and any that the real one has would lower the barrier for electrons."]}, "run_times": ["r²SCAN and HSE06 on the channel's crystal in our DFT code (8 atoms): 55 s on 16 vCPUs (Intel Xeon).", "melt, quench and vibrations of the glass with PET-MAD, 6 runs (99 atoms): 1,673 to 2,534 s each on 4 vCPUs (AMD EPYC, Intel Xeon).", "r²SCAN relaxation of the glass in our DFT code, 6 runs (99 atoms): 88 to 442 s each on 16 vCPUs (AMD EPYC, Intel Xeon).", "levels of the glass in our DFT code, once with HSE06 and twice with dielectric-dependent PBE0, 6 runs (99 atoms): 208 to 513 s each on 16 vCPUs (AMD EPYC, Intel Xeon).", "melt and quench of the insulator on the channel with PET-MAD, 10 runs (230 atoms): 555 to 1,229 s each on 16 vCPUs (AMD EPYC, Intel Xeon).", "r²SCAN relaxation of the stack in our DFT code, 10 runs (230 atoms): 255 to 760 s each on 16 vCPUs (AMD EPYC, Intel Xeon)."]}